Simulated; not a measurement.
{"formula": "Zn2MnBr6", "space_group": "Ibam", "property": "magnetic ordering temperature, exchange couplings and magnons", "method": {"name": "r²SCAN+U+rVV10 (U = 1.7 eV on Mn) fit to collinear orders' energies, with a classical Monte Carlo", "program": "The DFT code and UppASD 6.0.2", "known_error": "On oxides and fluorides with a U it was mostly too low, and came within a quarter of the measured ordering temperature for 7 of 9 in our first test but only 1 of 11 in a second, where it gave 0.1 to 2 times the measured one, and it was far too high for a ferromagnetic iodide."}, "notes": ["The couplings are from the energies of collinear orders, with the relaxed crystal held. 12 runs were made, in cells of up to 36 atoms. The k-meshes have 8 to 18 points.", "The Curie–Weiss temperature is much rougher than an ordering temperature, and can have the wrong sign where couplings compete.", "A coupling's neighbours are the number of such pairs that an atom of its first site has, on average.", "With the same couplings, quantum spins S would have mean-field and Curie–Weiss temperatures (S + 1)/S times as large as these classical ones.", "With a U the couplings and magnons may still be too strong. Classical spins order too low, which can hide that in the temperature.", "The remaining notes are on the crystal's structure and ground state.", "In our tests on five chlorides and bromides, the gap in r²SCAN with a U was up to 1.5 eV too narrow.", "r²SCAN+U+rVV10 can choose the wrong magnetic order, or give one to a crystal that really has none."], "caution": "Some of these results are doubtful; see the notes after them.", "structure": {"cell": {"a": 6.441, "b": 13.471, "c": 12.701}, "sites": [["Zn", "8j", 0.1168, 0.1787, 0], ["Mn", "4a", 0, 0, 0.25], ["Br", "8j", 0.247, 0.3485, 0], ["Br", "16k", 0.2366, 0.3922, 0.3428]], "relaxed_in": "r²SCAN+U+rVV10 (U = 1.7 eV on Mn)", "starting_structure": "a calculated one from the Alexandria database"}, "values": {"neel_temperature_K": null, "mean_field_temperature_K": 6.6, "curie_weiss_temperature_K": -6.6, "model_keeps_the_order": true, "magnon_bandwidth_meV": 0.68, "fastest_magnon_speed_km_per_s": 0.65, "mean_spins_with_what_they_induce_μB": {"Mn": 5.0}, "chief_couplings": [{"pair": "Mn–Mn", "distance_Å": 6.35, "neighbours": 2, "spins": "opposed", "J_meV": -0.85}]}, "ground_state": {"method": "r²SCAN+U+rVV10", "program": "dft", "energy_above_hull_meV_per_atom": 50, "magnetic_order": "antiferromagnetic"}, "notes_on_the_results": {"notes": ["They are fitted to E = −Σ J e·e over pairs of unit vectors, so a positive J favours parallel spins. There are 4 couplings, out to 9.0 Å, which take in those of longer bonds. Of the couplings, 3 are too small to tell from none, and taken as none. The fit misses the energies by 0.03 meV per spin, where those energies span 1.8 meV per spin. So large a misfit could hide weak couplings that matter, so the results are rough.", "All of one atom's couplings add up to: Mn +1.70 meV. In such a sum each counts as positive where it favours this order. In the model, parallel spins lie 1.7 meV per spin above this order, with the structure held.", "In the model this order is stable against every small turn, so no spiral, canting or other order lies lower.", "In a classical Monte Carlo (UppASD) it orders at 0.21 K, against 6.6 K in mean field. Its couplings of over a twentieth of the strongest join the spins only into chains. The Monte Carlo's figure then rests on what little holds the order together, and on the shape of the sample that was simulated, so it isn't given as a value. Whether and where the real crystal orders would also depend on quantum fluctuations and on the anisotropy, which is left out.", "The magnons are from linear spin-wave theory without anisotropy. The long waves' speed in the slowest direction couldn't be settled.", "The remaining notes are on the crystal's structure and ground state.", "The crystal's relaxation moved far from the starting structure.", "The crystal's relaxation began in space group C2/c with 18 atoms in the primitive cell, and ended within 0.03 Å of the higher symmetry of space group Ibam."]}, "run_times": {"this_property": ["r²SCAN+U+rVV10 single point, 12 runs (spin-polarised): from 6 s (18 atoms, 18 k-points) to 55 s (36 atoms, 12 k-points) on 16 vCPUs, summing to 4.7 min.", "UppASD, classical Heisenberg Monte Carlo temperature scan with the model's ground state and spin waves (2 spins and 2 couplings per cell, supercells of some thousands of spins): 41 s on 16 vCPUs (AMD EPYC).", "Together these used 86 vCPU-minutes."]}}